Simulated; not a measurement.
{"formula": "Cs2SbHCl6", "space_group": "Cm", "property": "Mössbauer parameters", "of": {"nucleus": "121Sb"}, "method": {"name": "r²SCAN+rVV10", "program": "dft", "known_error": "In our tests its isomer shifts missed 16 measured ones by 0.5 mm/s on average, and its quadrupole couplings missed 83 measured ones of various elements, three of them Sb's, by 10% in the median."}, "notes": ["The parameters are for atoms at rest. Velocities are for the γ ray of 37.13 keV. The coupling is eQVzz, for the ground level's tabulated quadrupole moment Q of −543 mb (Stone, IAEA, INDC(NDS)-0833, 2021).", "The isomer shift is against InSb, from the density at the nucleus by a straight line that is fitted to the measured shifts of 16 sites. In our tests that line put InSb itself at +0.47 mm/s, and not at zero. How well it ranks similar crystals hasn't been tested.", "Spin–orbit coupling is left out, which can move the gradients at and beside Sb. In our tests it moved some heavy elements' by next to nothing, and Bi's in Bi₂Se₃ by over half.", "The remaining notes are on the crystal's structure and ground state.", "The gap of a halide in r²SCAN+rVV10 is typically 25 to 35% too narrow, by our tests."], "caution": "The crystal's structure or ground state is in some doubt; see the notes after the results.", "structure": {"cell": {"a": 10.268, "b": 11.008, "c": 7.199, "beta": 133.99}, "sites": [["Cs", "4b", 0, 0.2443, 0], ["Sb", "2a", 0.4958, 0, 0.4963], ["H", "2a", 0.7966, 0, 0.2969], ["Cl", "2a", 0.266, 0, 0.0222], ["Cl", "2a", 0.2683, 0, 0.5165], ["Cl", "2a", 0.7891, 0, 0.4982], ["Cl", "2a", 0.7857, 0, 0.0647], ["Cl", "4b", 0.497, 0.238, 0.497]], "relaxed_in": "r²SCAN+rVV10", "starting_structure": "a calculated one from the Alexandria database"}, "values": {"sites": {"Sb": {"isomer_shift_mm_per_s": -8.7, "quadrupole_coupling_mm_per_s": 4.37, "Vzz_1e21_V_per_m2": -9.97, "asymmetry": 0.58, "Vzz_axis": "at 43° to its shortest bond (to Cl)"}}}, "ground_state": {"method": "r²SCAN+rVV10", "program": "dft", "energy_above_hull_meV_per_atom": 12, "magnetic_order": "none"}, "notes_on_the_results": {"notes": ["By Löwdin's projections, Sb's valence shell holds 1.89 s and 2.01 p electrons, of which the p orbital along the axis of Vzz holds 0.72 electrons, and the two across it 0.65 each on average. These counts move charge from anions to cations, so they compare only between sites with like neighbours, and to about 0.03 electron. In our tests an imbalance of under 0.2 electron followed the gradient poorly. In a few test crystals an s electron was worth about −19 mm/s of shift, and a p electron +1.", "The remaining notes are on the crystal's structure and ground state.", "The crystal's relaxation moved far from the starting structure."]}, "run_times": {"this_property": ["r²SCAN+rVV10 single point with electric field gradients (10 atoms, 128 k-points): 61 s on 4 vCPUs (Intel Xeon).", "r²SCAN+rVV10 single point (10 atoms, 128 k-points): 78 s on 4 vCPUs (Intel Xeon).", "Together these used 9.3 vCPU-minutes."]}}